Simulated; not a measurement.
{"formula": "IrSbSe", "space_group": "P2_13", "property": "shifts of the vibrations at Γ with pressure", "method": {"name": "harmonic modes at Γ, from force constants by perturbation theory in r²SCAN, in cells with 2% less and more volume, with the shape and atoms relaxed", "program": "The DFT code, with our own scripts for the modes and their slopes", "known_error": "In our tests on 14 insulators without moments, half of 62 measured slopes, all under 10 cm⁻¹ per GPa, were met within 0.4, and nine in ten within 1.1."}, "notes": ["A Grüneisen parameter is −d ln ν/d ln V, and a slope is that times the frequency over the bulk modulus, both at zero pressure and 0 K.", "In our tests, two codes' Grüneisen parameters differed by up to 0.15 for lines above 170 cm⁻¹, and mostly by up to 0.4 for those from 90 to 150, and none under 90 was compared. For a line near 90 cm⁻¹ that pressure softens fast, they were −5.9 and −4.4.", "Polar modes are taken at their transverse frequencies.", "The values leave out spin–orbit coupling.", "The remaining notes are on the crystal's structure and ground state.", "The gap in r²SCAN is typically 20 to 30% too narrow, by our tests."], "values": {"highest_mode_slope_cm-1_per_GPa": 2.4, "highest_mode_gruneisen_parameter": 1.41, "least_gruneisen_parameter_of_modes_from_50_cm-1": 0.8, "modes": [{"frequency_cm-1": 104, "symmetry": "A", "allowed_in": "Raman", "gruneisen_parameter": 0.9, "slope_cm-1_per_GPa": 0.6, "kinetic_energy_and_motion": "Sb 42%, Ir 42%, Se 16%"}, {"frequency_cm-1": 104, "symmetry": "T", "allowed_in": "Raman and infrared", "gruneisen_parameter": 0.8, "slope_cm-1_per_GPa": 0.6, "kinetic_energy_and_motion": "Ir 54%, Sb 30%, Se 16%"}, {"frequency_cm-1": 114, "symmetry": "E", "allowed_in": "Raman", "gruneisen_parameter": 1.0, "slope_cm-1_per_GPa": 0.8, "kinetic_energy_and_motion": "Ir 66%, Sb 27%"}, {"frequency_cm-1": 151, "symmetry": "T", "allowed_in": "Raman and infrared", "gruneisen_parameter": 1.8, "slope_cm-1_per_GPa": 1.9, "kinetic_energy_and_motion": "Ir 92%"}, {"frequency_cm-1": 159, "symmetry": "T", "allowed_in": "Raman and infrared", "gruneisen_parameter": 1.1, "slope_cm-1_per_GPa": 1.2, "kinetic_energy_and_motion": "Sb 62%, Ir 29%"}, {"frequency_cm-1": 159, "symmetry": "A", "allowed_in": "Raman", "gruneisen_parameter": 1.3, "slope_cm-1_per_GPa": 1.4, "kinetic_energy_and_motion": "Ir 56%, Sb 40%"}, {"frequency_cm-1": 182, "symmetry": "E", "allowed_in": "Raman", "gruneisen_parameter": 1.72, "slope_cm-1_per_GPa": 2.2, "kinetic_energy_and_motion": "Se 61%, Sb 36%"}, {"frequency_cm-1": 191, "symmetry": "T", "allowed_in": "Raman and infrared", "gruneisen_parameter": 1.54, "slope_cm-1_per_GPa": 2.1, "kinetic_energy_and_motion": "Se 56%, Sb 36%; stretches Ir–Sb and Ir–Se"}, {"frequency_cm-1": 208, "symmetry": "T", "allowed_in": "Raman and infrared", "gruneisen_parameter": 2.31, "slope_cm-1_per_GPa": 3.4, "kinetic_energy_and_motion": "Se 57%, Sb 24%, Ir 19%; stretches Ir–Se"}, {"frequency_cm-1": 213, "symmetry": "E", "allowed_in": "Raman", "gruneisen_parameter": 2.24, "slope_cm-1_per_GPa": 3.4, "kinetic_energy_and_motion": "Sb 36%, Se 32%, Ir 31%; stretches Ir–Sb and Ir–Se"}, {"frequency_cm-1": 216, "symmetry": "T", "allowed_in": "Raman and infrared", "gruneisen_parameter": 1.55, "slope_cm-1_per_GPa": 2.4, "kinetic_energy_and_motion": "Sb 52%, Se 42%; stretches Ir–Sb"}, {"frequency_cm-1": 217, "symmetry": "A", "allowed_in": "Raman", "gruneisen_parameter": 1.31, "slope_cm-1_per_GPa": 2.0, "kinetic_energy_and_motion": "Se 81%, Sb 18%"}, {"frequency_cm-1": 221, "symmetry": "T", "allowed_in": "Raman and infrared", "gruneisen_parameter": 1.8, "slope_cm-1_per_GPa": 2.8, "kinetic_energy_and_motion": "Se 35%, Ir 35%, Sb 30%; stretches Ir–Sb and Ir–Se"}, {"frequency_cm-1": 237, "symmetry": "T", "allowed_in": "Raman and infrared", "gruneisen_parameter": 1.41, "slope_cm-1_per_GPa": 2.4, "kinetic_energy_and_motion": "Se 63%, Sb 30%"}], "bulk_modulus_GPa": 143}, "structure": {"cell": {"a": 6.229}, "sites": [["Ir", "4a", 0.254, 0.254, 0.254], ["Sb", "4a", 0.626, 0.626, 0.626], ["Se", "4a", 0.8703, 0.8703, 0.8703]], "relaxed_in": "r²SCAN", "starting_structure": "a calculated one from the Materials Project"}, "ground_state": {"method": "r²SCAN", "program": "dft", "energy_above_hull_meV_per_atom": 0, "magnetic_order": "none"}, "notes_on_the_results": {"notes": ["A separate calculation of its harmonic spectrum, by frozen waves, found no imaginary mode at its own wavevectors."]}, "run_times": {"this_property": ["r²SCAN relaxation in a fixed cell, 3 runs (12 atoms, 250 k-points): from 12 s (3 steps) to 15 s (4 steps) on 16 vCPUs (AMD EPYC), summing to 42 s.", "r²SCAN DFPT Γ-point phonons with their ground state, 3 runs (12 atoms, 54 k-points): 24 to 29 s each on 16 vCPUs (AMD EPYC), summing to 77 s.", "Together these used 32 vCPU-minutes."]}}